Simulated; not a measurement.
{"formula": "Y4RuAu3", "space_group": "P4/mmm", "property": "Bader charges", "method": {"name": "r²SCAN, with Bader's analysis of the density", "program": "our DFT code", "known_error": "In our tests on over 100 crystals, our DFT code's and VASP's mean charges of an element differed by 0.01 e in the median, and by about 0.3 e at most, in perchlorates, where our DFT code's match a calculation with all the electrons."}, "notes": ["Sites are numbered by element in the order of the structure's list, and are given only where an element's atoms differ by 0.05 e or more.", "A Bader charge is not an oxidation state: in a salt it's usually smaller, and in an alloy it also counts how the atoms share the space.", "Our own script averages the atoms' charges, and gives any maximum of the density on a bond between two like atoms of a non-metal or metalloid to those atoms.", "Electrons between the atoms, as in an electride, count as an atom's unless the density has a maximum there.", "The values leave out spin–orbit coupling."], "values": {"mean_charges_e": {"Y": 1.67, "Ru": -1.74, "Au": -1.65}, "charges_of_unlike_sites_e": {"Y1": 1.62, "Y2": 1.73, "Au1": -1.7, "Au2": -1.62}, "mean_basin_volumes_Å3": {"Y": 15.3, "Ru": 27.3, "Au": 29.6}}, "structure": {"cell": {"a": 3.52, "c": 14.285}, "sites": [["Y", "2g", 0, 0, 0.1149], ["Y", "2g", 0, 0, 0.3718], ["Ru", "1c", 0.5, 0.5, 0], ["Au", "1d", 0.5, 0.5, 0.5], ["Au", "2h", 0.5, 0.5, 0.2449]], "relaxed_in": "r²SCAN", "starting_structure": "a calculated one from the Alexandria database"}, "ground_state": {"method": "r²SCAN", "program": "our DFT code", "energy_above_hull_meV_per_atom": 30, "magnetic_order": "none"}, "run_times": {"this_property": ["Our DFT code, r²SCAN single point with Bader charges (8 atoms, 484 k-points): 20 s on 4 vCPUs (AMD EPYC)."]}}